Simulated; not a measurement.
{"formula": "EuAuCd", "space_group": "Pnma", "property": "electric field gradients and quadrupole couplings", "method": {"name": "r²SCAN", "program": "dft", "known_error": "These runs use the DFT code's usual PAW data, as the ground state did."}, "notes": ["The gradients are for atoms at rest. Vzz is the tensor's principal value of largest size. A coupling is the size of eQVzz/h, for the isotope's tabulated quadrupole moment Q (Stone, IAEA, INDC(NDS)-0833, 2021).", "Spin–orbit coupling is left out, which can move the gradients at and beside Eu and Au. In our tests it moved some heavy elements' by next to nothing, and Bi's in Bi₂Se₃ by over half.", "We haven't compared a gradient at Eu with measurement, so the known error doesn't cover it.", "The gradients are those of the magnetic state, whose order, uneven filling of the orbitals or slight distortion can give a site a gradient or an asymmetry that the structure's symmetry forbids. Where it makes a site's atoms differ, the largest is given. An NQR line leaves out the hyperfine field of that order, which would split it.", "The remaining notes are on the crystal's structure and ground state.", "r²SCAN puts Eu's filled 4f levels too high, which narrows the gap of a compound of divalent Eu or closes it, and its volume can be 5% too small.", "r²SCAN can choose the wrong magnetic order in a metal."], "caution": "Some of these results are doubtful; see the notes after them.", "structure": {"cell": {"a": 7.513, "b": 4.481, "c": 8.839}, "sites": [["Eu", "4c", 0.0408, 0.25, 0.1832], ["Au", "4c", 0.2554, 0.25, 0.8741], ["Cd", "4c", 0.1425, 0.25, 0.5604]], "relaxed_in": "r²SCAN", "starting_structure": "a measured one from the Crystallography Open Database"}, "values": {"sites": {"Eu": {"Vzz_1e21_V_per_m2": 6.14, "asymmetry": 0.38, "isotope": "151Eu", "quadrupole_coupling_size_MHz": 134, "highest_NQR_line_MHz": 39.1}, "Au": {"Vzz_1e21_V_per_m2": 21.4, "asymmetry": 0.74, "Vzz_axis": "at 85° to its shortest bond (to Cd)", "isotope": "197Au", "quadrupole_coupling_size_MHz": 283, "highest_NQR_line_MHz": 154}, "Cd": {"Vzz_1e21_V_per_m2": -5.43, "asymmetry": 0.07}}}, "ground_state": {"method": "r²SCAN", "program": "dft", "energy_above_hull_meV_per_atom": 0, "magnetic_order": "antiferromagnetic"}, "notes_on_the_results": {"notes": ["By Löwdin's projections in the DFT code, Au's d orbitals hold 9.69 electrons, and dxy + dx²−y² − (dxz + dyz)/2 − dz² is +0.01, with z along the axis of Vzz. These counts move charge from anions to cations, so they compare only between sites with like neighbours, and to about 0.03 electron. A positive imbalance makes Vzz more positive, but uneven p orbitals, which aren't counted, often outweigh it.", "The gradient at Au is less sure than the known error says. Those of linear gold(I) were 11 to 38% too small, and those of square-planar gold(III) up to 1.9 mm/s off, most of all where the measured one is near zero.", "At Eu and Cd, a coarser mesh of k-points may change the gradient by up to a quarter, or by 0.04 × 10²¹ V/m² where it is small.", "The remaining notes are on the crystal's structure and ground state.", "Spin–orbit coupling takes the ground state's density of states at the Fermi level from 0.70 to 0.87 per eV per atom. So large a change may come from a sharp peak, and is then unreliable."]}, "run_times": {"this_property": ["r²SCAN single point with electric field gradients (24 atoms, 300 k-points, spin-polarised): 8.9 min on 16 vCPUs (Intel Xeon).", "r²SCAN single point with electric field gradients on a coarser k-mesh as a check (24 atoms, 160 k-points, spin-polarised): 2.8 min on 16 vCPUs (Intel Xeon).", "r²SCAN single point (24 atoms, 160 k-points, spin-polarised): 3.0 min on 16 vCPUs (AMD EPYC).", "Together these used 3.9 vCPU-hours."]}}